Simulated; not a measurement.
{"formula": "KCaCl3", "space_group": "Pm-3m", "property": "orbital make-up of the electronic states", "method": {"name": "r²SCAN+rVV10, with Löwdin's projections of the states", "program": "our DFT code", "known_error": "In our tests on 61 crystals, our DFT code and VASP agreed within 0.05 eV on a centre and 1 point on a share nine times in ten, but another choice of orbitals often changes a share by 10 to 60% of itself, and typically moves a centre by 0.1 eV, or by 0.3 for an early metal's d and 0.7 for a metal's p."}, "notes": ["Our DFT code projects the states on free atoms' orbitals, made orthogonal by Löwdin's method, and our own script averages over energy, so counts and shares are approximate.", "A shell's centre is the mean energy of the middle 80% of its filled states, over all its element's atoms, and its marks are the means around their 10% and 90% points. Its count includes its share of the bonds, so a formally empty shell has one too.", "Energies are from the valence-band top, and states are counted down to −17 eV. A shell may have gaps between its marks, so its centre is a mean and needn't be a level. Weight in a distant band can pull a mark far out, and the centre too.", "The shares of the highest filled and the lowest empty state are means over any states that are degenerate with them. Those within 0.3 eV can differ, since a flatter band nearby can outweigh that state.", "The empty d shell of Ca is projected on for the shares, and not for the counts.", "The d shell of Ca is wide enough to take in part of the neighbours' states, so its weight in the filled states can be too high.", "The remaining notes are on the crystal's structure and ground state.", "The gap of a halide in r²SCAN+rVV10 is typically 25 to 35% too narrow, by our tests."], "caution": "Some of these results are doubtful; see the notes after them.", "structure": {"cell": {"a": 5.315}, "sites": [["K", "1a", 0, 0, 0], ["Ca", "1b", 0.5, 0.5, 0.5], ["Cl", "3c", 0, 0.5, 0.5]], "relaxed_in": "r²SCAN+rVV10", "starting_structure": "a calculated one from the Materials Cloud three-dimensional crystals database, as copied in the data set Massive Atomic Diversity"}, "values": {"filled_shells": {"K 3p": {"electrons_per_atom": 6.0, "centre_eV": -11.94, "lower_mark_eV": -12.0, "upper_mark_eV": -11.9}, "Cl 3p": {"electrons_per_atom": 5.8, "centre_eV": -1.05, "lower_mark_eV": -1.9, "upper_mark_eV": -0.3}}, "shares_within_0.3_eV_of_the_valence_band_top_percent": {"Cl 3p": 99}, "shares_within_0.3_eV_of_the_conduction_band_bottom_percent": {"Cl 3p": 2, "the rest": 98}, "shares_of_the_highest_filled_state_percent": {"Cl 3p": 100}, "shares_of_the_lowest_empty_state_percent": {"the rest": 100}}, "ground_state": {"method": "r²SCAN+rVV10", "program": "our DFT code", "energy_above_hull_meV_per_atom": 67, "magnetic_order": "none"}, "notes_on_the_results": {"notes": ["The highest energy at which K 3p holds most of the states is −11.91 eV, and the next band begins 9.15 eV above that.", "The rest of the states lies in shells that aren't named, such as most elements' outer s, or in no orbital, as between the atoms. At the conduction-band bottom it is so large that the named shells are a poor description. Most metals' empty p shells aren't projected on, so their neighbours' counts and shares take in part of that weight.", "The remaining notes are on the crystal's structure and ground state.", "The crystal lies 67 meV per atom above another structure of this formula, one built by analogy with a form of KCaBr₃, in space group Cmcm."]}, "run_times": {"this_property": ["Our DFT code, r²SCAN+rVV10 single point with density of states, 2 runs (5 atoms, 5×5×5 k-mesh, 11×11×11 k-mesh for the density of states): 7 to 12 s each on 4 vCPUs (AMD EPYC).", "Of these, the runs added for the analysis of the shells (methods run: r²SCAN+rVV10) used 28 vCPU-seconds.", "Of these, the runs added for the analysis of the band edges (methods run: r²SCAN+rVV10) used 48 vCPU-seconds.", "A calculation may also rest on runs that weren't added for it."]}}